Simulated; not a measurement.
{"step": "CH2C(CH)N* → CHC(CH)N* + H*", "face": "CoSi₂(111)", "about": "Part of a network of reactions for the thermal atomic layer deposition of CoSi2 on itself. The slab was cut from the crystal at rev-vdW-DF2's lattice (a = 5.349 Å), and is 10.7 Å thick, with its lowest 50% of atoms held and Si outermost. In rev-vdW-DF2 it had the lowest surface energy of 18 endings of 9 low-index faces that aren't polar, each in its smallest cell, at chemical potentials midway between those of the film's equilibria with its two neighbouring solids. In rev-vdW-DF2's tests of this slab with Cl, CO and an adatom, a finer k-mesh than the energies' moved an energy of adsorption by up to 0.02 eV (1.6%), a wider cell (where the site was the same) by 0.01 eV (1.2%), and more held layers by 0.09 eV (7.5%), where the percentages are of those energies' mean size.", "method": "Plane-wave PAW DFT in our DFT code. rev-vdW-DF2 made the structures and vibrations, from starts that learned potentials proposed, and r²SCAN+rVV10, optB88-vdW and RPBE are single points on those structures. optB88-vdW is close kin to rev-vdW-DF2, so their agreement shows little, and RPBE has no dispersion, so it binds large fragments too weakly. A star marks what is adsorbed. Each fragment is alone in its cell on a clean face, where a film that grows is crowded and rough. Energies are electronic, with no zero-point energy unless they say so. The slab is Co36Si72, with its lowest 54 atoms held, in a cell of 1.12 nm² by 27.5 Å, with a dipole correction. Its k-mesh is 2×2 shifted for structures and 3×3 shifted for energies, which are extrapolated from a Gaussian smearing of 0.2 eV. Each energy had a search for lower electronic states. rev-vdW-DF2's also tested for a magnet, and the other methods have spin only where it found one. Wavenumbers are with the slab held still, so by the reduced mass the stretch of a bond to one of its atoms is too low, by up to about half where that atom is much the lighter. Reactants and products are each at their lowest found, and apart, from runs that aren't among those timed here. Atoms count as bonded within 1.22 times the sum of their covalent radii plus 0.1 Å, and hollows of different stacking aren't told apart.", "search": "The learned potential PET-MAD began 18 scans and 40 guesses with the bonds half made, and refined the lowest, which it also tried at 24 other places. Another learned potential climbed from 32 copies of the lowest tops. DFT tried 1 of the lowest paths, and a lower one may exist. Moves between sites and conformers are taken to be faster than the step. One calculator jumped between all these structures, which is the likely cause of any warning on its trajectory's energy.", "known_errors": ["Against 15 barriers of small molecules on Ru, Rh, Ir and NiAl, derived from measurements (three are those of functionals that match molecular beams, one of them RPBE), the mean absolute error was 0.41 eV (46% of the mean size) in rev-vdW-DF2, 0.50 (55%) in r²SCAN+rVV10, 0.35 (39%) in optB88-vdW and 0.16 (18%) in RPBE. On average rev-vdW-DF2 put the 7 from the gas 0.56 eV (77%) too low, the 5 splittings on the surface 0.29 eV (31%) too low and the 3 recombinations 0.28 eV (22%) too high. In rev-vdW-DF2, 29 differences between them of over 0.2 eV (0.87 on average) were 58% off, and 86% had the right sign. So rev-vdW-DF2 missed our pass mark (0.2 eV and 25%, with differences under 50% off and 85% right in sign). RPBE met it. Trends between faces are barely tested. No measured case had a halogen, a precursor or a large ligand, or was on Mo or a silicide.", "A random 162 steps were searched again on PET-MAD alone, about three times as hard and from another seed. In rev-vdW-DF2 its top was over 0.1 eV lower (about 14% of a typical barrier) in 24, and that much higher in 11. Only 10 of the lower ones were converged saddles that lead to the products, and those were at most 0.5 eV lower.", "As a test of the program alone, VASP made r²SCAN+rVV10 single points on the same structures for 1099 steps of smaller fragments without spin. Its barriers differed from our DFT code's by a mean 0.004 eV (0.6% of their mean size), and by at most 0.03."], "outcome": "The top is a saddle that was converged on DFT's forces, with a negative curvature along its mode. DFT relaxations from its two sides gave the structures before and after it. Those could stop at 0.05 eV/Å, so either may be a shelf and no true minimum.", "top_above_the_reactants_eV": {"rev-vdW-DF2": 1.05, "r²SCAN+rVV10": 0.95, "optB88-vdW": 1.17, "RPBE": 1.15, "range": "0.22 eV, 20% of their mean size (0.22 eV without RPBE)"}, "reaction_energy_eV": {"rev-vdW-DF2": 0.56, "r²SCAN+rVV10": 0.43, "optB88-vdW": 0.64, "RPBE": 0.63, "range": "0.21 eV, 37% of their mean size (0.21 eV without RPBE)", "signs": "agree"}, "rates": {"about": "By transition-state theory, at kT/h over the highest in free energy of the top and the two sides, with no tunnelling, diffusion or count of equivalent paths. Where two fragments meet, a constant is per site, and is to be multiplied by both coverages. The adsorbate's atoms vibrate harmonically on a rigid slab, with imaginary modes and those under 50 cm⁻¹ raised to that, which understates the entropy of what is loosely bound.", "°C": [200, 300, 400], "forward": {"rev-vdW-DF2_zero_point_change_to_the_top_eV": -0.18, "rev-vdW-DF2_prefactor_over_the_top_at_300_°C_per_s": "1.2e+13", "log10_rate_constant_per_s": {"rev-vdW-DF2": [3.7, 5.4, 6.6], "r²SCAN+rVV10": [4.7, 6.2, 7.3], "optB88-vdW": [2.4, 4.3, 5.7], "RPBE": [2.6, 4.5, 5.8], "range": [2.3, 1.9, 1.6], "range_without_RPBE": [2.3, 1.9, 1.6]}}, "backward": {"rev-vdW-DF2_zero_point_change_to_the_top_eV": -0.03, "rev-vdW-DF2_prefactor_over_the_top_at_300_°C_per_s": "1.3e+13", "log10_rate_constant_per_s": {"rev-vdW-DF2": [8.1, 9.0, 9.7], "r²SCAN+rVV10": [7.7, 8.7, 9.4], "optB88-vdW": [7.8, 8.7, 9.4], "RPBE": [7.8, 8.8, 9.5], "range": [0.4, 0.3, 0.3], "range_without_RPBE": [0.4, 0.3, 0.3]}}}, "in_rev-vdW-DF2": {"apart": {"CH2C(CH)N*": "C to 1 Co and 1 Si; C to 1 Si; N to 1 Co and 1 Si", "CHC(CH)N*": "C to 1 Co and 1 Si (×2); N to 1 Co and 1 Si", "H*": "H to 1 Co and 1 Si"}, "along_the_path": {"before": {"eV_against_the_top_on_the_structures_mesh": -1.06, "parting_C4–H6_Å": 1.09, "bonded": "C to 1 Co and 1 Si; C to 1 Si; N to 1 Co and 1 Si"}, "top": {"eV_against_the_top_on_the_structures_mesh": 0.0, "parting_C4–H6_Å": 1.75, "bonded": "C to 1 Co and 1 Si (×2); H to 1 Co; N to 1 Co and 1 Si"}, "after": {"eV_against_the_top_on_the_structures_mesh": -0.11, "parting_C4–H6_Å": 2.19, "bonded": "C to 1 Co and 1 Si (×2); H to 1 Co and 1 Si; N to 1 Co and 1 Si"}}, "at_the_top": {"bonds_to_the_slab_Å": {"C1–Si(s)": [1.85], "C1–Co(s)": [2.17], "C4–Si(s)": [1.86], "C4–Co(s)": [2.19], "H6–Co(s)": [1.52], "N7–Si(s)": [1.76], "N7–Co(s)": [2.0]}, "own_bonds_Å": {"C1–H2": 1.09, "C1–C3": 1.46, "C3–C4": 1.51, "C4–H5": 1.09, "C3–N7": 1.33}, "bader_charge_e": -2.57, "bader_charges_e": {"C1": -0.85, "H2": 0.06, "C3": 0.55, "C4": -0.8, "H5": 0.07, "H6": -0.1, "N7": -1.49}, "work_function_eV": {"clean": 5.15, "with_it": 4.72}, "d_band_centre_of_the_bonded_atoms_when_clean_eV": -1.26, "largest_move_of_a_slab_atom_Å": 0.23, "wavenumbers_cm-1": "673i 249 280 291 346 414 498 525 650 668 702 724 886 902 1055 1084 1183 1349 1835 3037 3057", "structure_Å": "C1 0.00 0.00 1.30; H2 0.77 -0.19 2.06; C3 -0.83 1.19 1.42; C4 -0.13 2.53 1.38; H5 -0.04 3.15 2.28; H6 -1.28 3.76 0.91; N7 -2.10 1.11 1.05; Co(s) 1.06 0.16 -0.59; Si(s) -0.81 -1.18 0.13; Co(s) -0.82 3.42 -0.50; Si(s) 1.21 2.33 0.11; Co(s) -2.63 0.04 -0.56; Si(s) -2.76 2.35 -0.01"}}, "run_times": ["a search for a fragment's poses with the learned potential PET-MAD (115 atoms): 673 s on 16 vCPUs (AMD EPYC).", "a search for a step's saddles with the learned potential PET-MAD (115 atoms): 1,128 s on 16 vCPUs (AMD EPYC).", "rev-vdW-DF2 search for a saddle and its ends in our DFT code, with the learned potential PET-MAD choosing the steps (115 atoms): 418 s on 16 vCPUs (AMD EPYC).", "rev-vdW-DF2 relaxation of a slab in our DFT code (108 atoms): 32 s on 16 vCPUs (AMD EPYC).", "rev-vdW-DF2 single point on a slab in our DFT code, with a search for lower electronic states, 3 runs (108 to 115 atoms): 19 to 317 s each on 16 vCPUs (AMD EPYC).", "r²SCAN+rVV10 single point on a slab in our DFT code, with a search for lower electronic states, 2 runs (108 to 115 atoms): 115 to 212 s each on 16 vCPUs (AMD EPYC).", "optB88-vdW single point on a slab in our DFT code, with a search for lower electronic states, 2 runs (108 to 115 atoms): 45 to 60 s each on 16 vCPUs (AMD EPYC).", "RPBE single point on a slab in our DFT code, with a search for lower electronic states, 2 runs (108 to 115 atoms): 34 to 66 s each on 16 vCPUs (AMD EPYC).", "searches for saddles and their ends with a learned potential, and not DFT (115 atoms): 29 s on one shared H100.", "rev-vdW-DF2 force constants of an adsorbate by finite differences in our DFT code, 2 runs (115 atoms): 421 to 431 s each on 16 vCPUs (AMD EPYC)."]}